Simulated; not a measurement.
{"material": "amorphous Ti₈₃Zr₁₇ oxide", "nominal_atomic_percent": {"O": 66.67, "Ti": 27.67, "Zr": 5.67}, "how_its_cells_were_made": "The learned potential PET-MAD-S 1.6 cooled 6 melts of about 101 atoms (starting temperature 3000 to 3400 K) at 65 to 74 K/ps, with its pressure corrected to DFT's, to 45% of their starting temperature, and then to 300 K in a few ps. VASP, in r²SCAN+rVV10 without spin, then relaxed each glass's atoms and volume at 0 K. Springs kept the hot anions from pairing. So fast a quench leaves more disorder than a real glass has, and the composition may really crystallise or unmix.", "cell": "Number 6 of 6. One cell's values scatter about the glass's.", "atoms_in_the_cell": {"O": 66, "Ti": 28, "Zr": 5}, "structure": {"method": "A learned potential's quench, last relaxed in r²SCAN+rVV10 by our DFT code.", "cubic_cell_side_angstrom": 10.3, "positions_angstrom": {"O": [[3.14, 10.12, 9.13], [5.06, 3.14, 5.23], [2.14, 5.68, 9.67], [8.85, 7.1, 4.99], [3.23, 3.66, 0.45], [3.89, 0.81, 1.06], [8.61, 8.14, 7.31], [3.82, 6.88, 4.98], [1.32, 8.91, 7.5], [5.54, 5.55, 1.06], [7.57, 4.01, 1.3], [5.06, 8.91, 8.43], [5.93, 5.77, 4.07], [10.11, 4.86, 4.04], [2.69, 3.9, 7.75], [6.0, 0.76, 2.84], [2.31, 5.98, 1.84], [1.73, 8.42, 10.07], [8.21, 0.07, 1.31], [3.63, 1.59, 3.56], [8.99, 2.53, 5.81], [9.64, 9.61, 9.47], [4.17, 2.15, 8.87], [7.78, 4.88, 6.32], [2.82, 9.07, 2.16], [9.3, 2.27, 0.65], [4.63, 9.59, 4.3], [1.55, 1.61, 0.26], [0.99, 0.27, 2.16], [6.83, 1.27, 5.24], [5.21, 7.86, 2.48], [10.02, 5.06, 1.06], [1.47, 1.56, 7.99], [4.17, 4.32, 3.04], [0.52, 3.71, 9.12], [2.76, 6.68, 7.52], [6.75, 1.83, 10.2], [9.67, 9.57, 3.85], [2.42, 4.7, 4.92], [7.72, 4.43, 9.16], [5.16, 4.62, 9.01], [7.68, 7.57, 1.2], [7.14, 3.38, 3.7], [4.14, 7.22, 10.05], [1.45, 7.12, 3.99], [7.38, 8.66, 3.68], [9.39, 10.26, 6.21], [9.0, 1.94, 8.41], [10.25, 6.58, 8.99], [7.11, 10.13, 8.69], [3.5, 8.82, 6.67], [6.15, 6.94, 6.61], [9.35, 1.87, 3.14], [6.36, 2.96, 7.4], [6.71, 6.9, 9.0], [10.27, 8.03, 1.95], [0.62, 6.61, 6.46], [6.72, 9.13, 5.99], [1.08, 1.65, 5.54], [0.16, 4.34, 6.83], [4.1, 1.23, 6.43], [5.47, 2.97, 1.62], [4.8, 4.97, 6.68], [5.61, 9.37, 0.66], [1.66, 3.24, 2.56], [1.79, 9.38, 4.95]], "Ti": [[2.23, 7.59, 5.83], [9.24, 4.0, 10.18], [1.49, 5.05, 3.46], [9.82, 1.11, 4.86], [5.08, 1.11, 4.74], [2.23, 10.12, 0.61], [4.56, 3.13, 7.2], [0.47, 1.97, 1.87], [8.44, 0.68, 9.62], [6.43, 5.45, 7.73], [1.2, 8.83, 3.3], [6.27, 3.73, 10.16], [4.68, 9.73, 2.35], [6.1, 4.56, 2.66], [5.93, 7.48, 0.75], [3.64, 2.67, 2.16], [6.71, 8.35, 7.78], [1.37, 5.41, 7.89], [8.48, 8.86, 5.37], [7.16, 3.03, 5.65], [2.39, 2.81, 9.26], [3.56, 5.55, 0.51], [8.54, 8.83, 2.25], [3.25, 8.24, 8.59], [10.11, 8.32, 8.28], [9.45, 5.54, 5.62], [0.01, 2.56, 7.34], [4.27, 5.03, 4.89]], "Zr": [[5.66, 7.84, 4.68], [5.18, 0.4, 9.47], [2.32, 0.27, 6.63], [0.76, 6.73, 0.59], [7.47, 1.95, 2.08]]}}, "density": {"method": "The volume that VASP's r²SCAN+rVV10 gave after the learned potential's quench.", "known_error": "It was 4% from the measured density (root mean square) in 45 oxide glasses and dense films.", "g_per_cm3": 4.33}, "thermal_conductivity": {"method": "Calculated by the harmonic theory of Allen and Feldman, in r²SCAN+rVV10 without spin, by our plane-wave PAW DFT code. That relaxed the cell's atoms again at its volume, to 0.003 eV/Å, and found its force constants by perturbation theory, at 500 eV and Γ. They were interpolated to 4×4×4 wavevectors, with the long-ranged forces of the Born charges. A mode's diffusivity sums its couplings to the others by the heat flux, and we gave that sum's delta function a Gaussian's standard deviation of 1.3 meV, which is four spacings of the lower half of the modes. The modes have Bose–Einstein statistics, and the structure is frozen at every temperature. Anharmonicity, the long free paths of sound waves, any electrons' heat and a film's interfaces are left out.", "known_error": "It usually reads low, and it failed its check on films. For about 55 bulk oxide glasses at room temperature, it gave a median 0.8 of the measured value, and 0.65 to 1.1 for eight in ten. About a quarter of those were measured as diffusivities, which we multiplied by our own heat capacities. For 19 oxide and nitride films the median was 0.8 too, but that range was 0.5 to 1.6, and it predicted the changes between one laboratory's films no better than assuming none. In–Zn and In–Ga–Zn oxides read 0.45 to 0.75, and no oxide of Hf or Zr could be checked. Other temperatures are nearly unchecked, and the cold values can be much lower still, as Si₃N₄'s was at 100 K.", "at_300_k_w_per_m_k": 1.22, "along_x_y_and_z_at_300_k_w_per_m_k": [1.18, 1.2, 1.28], "by_temperature_w_per_m_k": {"100 K": 0.518, "150 K": 0.783, "200 K": 0.979, "250 K": 1.12, "300 K": 1.22, "400 K": 1.34, "500 K": 1.41, "600 K": 1.45}}, "dielectric_response": {"method": "Perturbation theory in r²SCAN+rVV10 by our DFT code, on a shifted 2×2×2 mesh, with the ions' part from the harmonic modes at Γ. One soft mode can dominate that part in a cell.", "known_error": "These weren't themselves checked against measurements. In 356 oxide cells both constants were a median 2% above those of a method in VASP, whose static constant erred by about 25% against measured oxides. That one was 1.6 to 1.8 times too high for five of nine films with much La or Zr, and only 0.4 to 0.6 of the four highest measured constants, those of Nb₂O₅, SrTa₂O₆, LaLuO₃ and a bismuth borate.", "electronic_dielectric_constant": 5.75, "static_dielectric_constant": 31.3, "mean_born_charges_e": {"O": -2.65, "Ti": 5.25, "Zr": 5.61}}, "run_times": ["r²SCAN+rVV10 relaxation, perturbation theory with a field and Allen–Feldman sums in our DFT code (99 atoms): 512 s on 16 vCPUs (AMD EPYC)."]}